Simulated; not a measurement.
{"material": "amorphous SiO₂/largely crystalline HfO₂ with an oxide layer of Ba, at 3.6×10¹⁴ cations/cm²", "family": "thinner and thicker dipole layers between amorphous silica and largely crystalline hafnia", "design": {"dopant": "Ba", "codopant": null, "share": 50, "cations": 4}, "added_cations_1e14_per_cm2": {"Ba": 3.63}, "method": "Learned potentials made this structure. NEP89 quenched the two films, and PET-MAD relaxed them, and then, with every mass set to 25 u, melted the middle of the stack at 5000 K, held it at 3200 K for 4.5 ps, cooled it to 1400 K in 9 ps and then to 100 K, and relaxed it. r²SCAN at 500 eV (PAW, Γ point, dipole correction) then relaxed it for up to 12 steps, towards 0.12 eV/Å. Atoms tagged 0 stayed where the potentials put them, and those tagged 2 moved as one body. The undoped stacks' and crystalline oxides' values were calculated beforehand in the DFT code, with the same PAW files. A threshold shift is the vacuum step of a blank, which is the same stack with a layer of HfO₂, less this stack's. The blank's layer has as many cations as this one. What HSE06 adds to the blank is taken from a blank with eight. No cell was tested for whether bonds still join the silica to the hafnia.", "check_against_measurements": "At this dose the method failed its check. With La, Al and Y, mean shifts from the blank were 0.165 V off, where predicting no shift gives 0.166, though the three came out in the measured order. From the stack with no layer, which wasn't the check's zero, they were 0.05 V off. The measured values were interpolated or scaled from other doses, and the other elements and quantities are unchecked at this one. No measured shift was compared for Ba.", "limits": "There is no silicon channel, gate metal or fixed charge, and the layer was put at the interface by hand. The potentials have no explicit long-range electrostatics. PET-MAD's energies favour large dipoles more than r²SCAN's do, so it probably exaggerates differences between layers. The slab's free faces can set its gap. The melt's height is fixed by an assumed volume for each oxide, which the added thickness mostly repeats.", "note": "This is one small glass. Its step scatters from glass to glass by 0.6 to 1.2 V, depending on the layer, so only the mean of many is a prediction. A state's shares are as the DFT code divides it among the atoms, and another division would give other shares.", "zero_of_the_shifts": "The blank only adds HfO₂ to HfO₂, which should shift nothing, yet its vacuum step lies 0.21 ± 0.05 V from that of the stack with no layer, for an unknown cause. So the zero of these shifts is unsure by about that much, and those from the blank were mostly more negative than the measured ones.", "threshold_shift_of_all_cells_V": {"mean": -0.871, "standard_error": 0.087, "cells": 127, "mean_from_the_stack_with_no_layer": -0.658}, "r2SCAN": {"vacuum_step_hafnia_less_silica_eV": -0.716, "slab_gap_eV": 4.433, "highest_filled_state_shares": {"O": 0.95, "Si": 0.0, "Hf": 0.05, "Ba": 0.0}, "lowest_empty_state_shares": {"O": 0.58, "Si": 0.05, "Hf": 0.29, "Ba": 0.08}, "threshold_shift_V": -0.403, "largest_force_left_eV_per_angstrom": 0.097, "dopants": {"Ba": {"effective_coordination_number": 5.54, "oxygen_bond_angstrom": 2.725, "share_of_its_oxygens_on_Si": 0.78, "share_of_its_oxygens_on_Hf": 0.61}}, "Si_O_Si_bridges": 40, "oxygens_on_one_Si": 16, "O_O_bonds": 0}, "HSE06_on_that_structure": {"vacuum_step_hafnia_less_silica_eV": -0.807, "slab_gap_eV": 5.506}, "structure_from_the_learned_potentials": {"cell_angstrom": [10.5, 10.5, 28.0], "elements": "O O O O Si O O Si O O O Si O O Si O O Si O O O O O O O O O O Si O Si O Si O O Si O Si O O O O Si O Si O O Si O O Si Si Si O O Si O O O O O Si Si O Si Si O Si Si Si O O O O O O O O O O O Hf Hf O Hf Hf O O O O O O O O O O O O O Hf O Hf O Hf O O O Hf O O O O Hf O O O O O Hf O Hf O Hf Hf Hf Hf Hf Hf Hf Hf O O O Hf Hf O O Hf O O O Hf O Hf O O O Ba Ba Ba O Ba", "tags": "10111101010011110011001101001001100010001001010101010111000000010100100111211111222121211122212122222212121112221111221211211111212212222222111211111111", "positions_angstrom": [[1.081, 1.873, 9.894], [8.316, 8.392, 5.406], [4.872, 5.406, 12.196], [10.233, 0.336, 13.544], [9.547, 1.777, 13.134], [5.492, 1.754, 12.684], [6.318, 6.711, 5.228], [6.79, 1.626, 13.758], [1.421, 1.264, 5.481], [6.345, 0.782, 10.27], [6.534, 1.057, 5.906], [5.37, 5.598, 5.919], [4.186, 1.659, 10.317], [4.265, 5.15, 9.594], [9.423, 6.316, 15.386], [4.84, 5.188, 16.872], [9.181, 1.003, 5.548], [1.27, 0.757, 8.778], [10.471, 2.505, 12.061], [6.8, 2.842, 14.836], [0.269, 9.429, 5.682], [5.67, 9.144, 5.714], [7.958, 7.239, 12.178], [3.132, 7.48, 8.987], [2.613, 5.385, 7.522], [6.498, 6.236, 10.223], [7.86, 4.992, 8.084], [8.038, 2.604, 7.264], [5.434, 5.114, 10.735], [3.978, 0.631, 5.682], [2.709, 4.539, 6.138], [9.122, 6.213, 9.991], [2.688, 8.685, 10.005], [3.137, 3.019, 6.435], [5.168, 0.045, 7.98], [8.206, 8.943, 8.306], [1.525, 9.781, 9.487], [0.126, 0.5, 6.065], [1.202, 4.577, 5.546], [2.591, 0.856, 7.852], [1.385, 4.366, 10.918], [9.595, 8.329, 7.728], [6.825, 8.054, 5.989], [4.078, 9.595, 10.199], [2.78, 1.459, 6.35], [6.975, 0.19, 14.466], [8.992, 4.563, 5.744], [7.842, 7.053, 10.608], [10.44, 6.802, 5.754], [6.085, 3.575, 10.734], [10.389, 5.257, 6.227], [4.234, 8.569, 15.62], [3.793, 6.082, 8.363], [8.465, 7.629, 15.407], [9.552, 3.613, 9.797], [5.643, 2.066, 11.06], [3.939, 5.173, 5.25], [8.042, 10.459, 7.741], [7.034, 8.044, 7.618], [0.086, 0.824, 7.677], [4.993, 6.322, 7.32], [9.786, 8.22, 6.112], [7.77, 4.099, 6.734], [8.044, 8.575, 9.889], [9.235, 4.966, 8.953], [4.913, 0.327, 9.547], [6.305, 4.276, 6.076], [5.329, 0.082, 6.357], [0.397, 3.192, 10.631], [7.97, 1.132, 6.629], [10.423, 5.112, 7.861], [2.175, 8.257, 11.468], [1.351, 0.709, 17.411], [5.778, 8.12, 15.657], [5.792, 7.125, 22.718], [2.326, 4.803, 15.528], [4.758, 3.665, 19.058], [9.831, 0.139, 19.122], [4.029, 2.148, 17.022], [9.862, 7.055, 19.126], [8.554, 1.874, 20.956], [1.834, 8.871, 22.345], [4.421, 0.122, 21.245], [9.788, 2.341, 16.971], [9.668, 3.624, 21.245], [0.314, 1.97, 18.676], [5.832, 5.368, 20.762], [0.768, 8.334, 17.004], [6.104, 0.028, 17.194], [7.134, 2.52, 17.722], [8.234, 7.12, 22.771], [2.982, 0.121, 22.769], [3.305, 5.372, 20.957], [7.622, 8.639, 17.994], [0.541, 7.124, 22.717], [1.965, 1.107, 15.002], [5.792, 3.621, 22.72], [0.584, 8.87, 20.76], [2.982, 3.621, 22.772], [1.834, 5.371, 22.344], [8.233, 0.121, 22.769], [7.086, 8.87, 22.346], [9.286, 10.075, 16.374], [1.834, 1.869, 22.345], [1.665, 3.458, 18.379], [0.582, 5.372, 20.758], [10.235, 5.782, 16.748], [0.364, 5.309, 18.663], [7.544, 5.058, 17.383], [3.305, 1.873, 20.956], [8.556, 8.871, 20.956], [8.554, 5.372, 20.955], [5.946, 5.296, 18.489], [9.562, 2.46, 14.611], [9.744, 3.689, 19.173], [4.585, 0.112, 19.18], [8.233, 3.623, 22.772], [5.832, 1.863, 20.763], [9.732, 8.872, 18.166], [0.582, 1.863, 20.761], [5.539, 1.812, 18.456], [3.83, 9.021, 17.164], [7.085, 1.87, 22.347], [5.625, 8.974, 18.548], [0.048, 0.97, 15.645], [3.161, 4.167, 17.149], [3.124, 0.468, 16.509], [1.652, 6.76, 16.132], [4.419, 3.623, 21.249], [8.174, 3.454, 16.266], [2.982, 7.121, 22.77], [5.833, 8.869, 20.762], [3.951, 9.972, 14.847], [9.671, 0.122, 21.243], [7.085, 5.371, 22.347], [3.305, 8.872, 20.955], [0.542, 3.623, 22.714], [4.42, 7.123, 21.246], [5.792, 0.123, 22.718], [0.541, 0.122, 22.717], [8.006, 1.742, 12.642], [7.385, 9.424, 15.979], [0.286, 6.724, 14.505], [9.67, 7.122, 21.243], [8.602, 5.026, 14.892], [2.181, 5.915, 17.927], [5.101, 7.085, 18.98], [2.821, 0.418, 12.654], [2.376, 5.701, 12.656], [10.038, 8.428, 12.583], [3.247, 7.429, 15.043], [6.236, 5.873, 14.356]]}, "structure_after_r2SCAN": {"cell_angstrom": [10.5, 10.5, 28.0], "elements": "O O O O Si O O Si O O O Si O O Si O O Si O O O O O O O O O O Si O Si O Si O O Si O Si O O O O Si O Si O O Si O O Si Si Si O O Si O O O O O Si Si O Si Si O Si Si Si O O O O O O O O O O O Hf Hf O Hf Hf O O O O O O O O O O O O O Hf O Hf O Hf O O O Hf O O O O Hf O O O O O Hf O Hf O Hf Hf Hf Hf Hf Hf Hf Hf O O O Hf Hf O O Hf O O O Hf O Hf O O O Ba Ba Ba O Ba", "tags": "10111101010011110011001101001001100010001001010101010111000000010100100111211111222121211122212122222212121112221111221211211111212212222222111211111111", "positions_angstrom": [[1.093, 1.86, 9.906], [8.316, 8.392, 5.406], [4.977, 5.288, 12.135], [10.55, 0.664, 13.249], [9.828, 2.104, 12.913], [5.752, 1.941, 12.538], [6.318, 6.711, 5.228], [7.105, 1.889, 13.522], [1.421, 1.264, 5.481], [6.432, 0.783, 10.189], [6.534, 1.057, 5.906], [5.37, 5.598, 5.919], [4.298, 1.724, 10.253], [4.306, 5.169, 9.577], [9.73, 6.57, 15.072], [5.168, 5.488, 16.55], [9.181, 1.003, 5.548], [1.27, 0.757, 8.778], [10.819, 2.978, 12.016], [7.097, 3.091, 14.606], [0.269, 9.429, 5.682], [5.67, 9.144, 5.714], [8.025, 7.314, 12.161], [3.165, 7.506, 8.956], [2.613, 5.385, 7.522], [6.521, 6.317, 10.205], [7.86, 4.992, 8.084], [8.038, 2.604, 7.264], [5.521, 5.115, 10.656], [3.978, 0.631, 5.682], [2.709, 4.539, 6.138], [9.133, 6.214, 9.986], [2.714, 8.698, 9.979], [3.137, 3.019, 6.435], [5.168, 0.045, 7.98], [8.206, 8.943, 8.306], [1.529, 9.787, 9.484], [0.126, 0.5, 6.065], [1.202, 4.577, 5.546], [2.591, 0.856, 7.852], [1.589, 4.511, 10.391], [9.595, 8.329, 7.728], [6.825, 8.054, 5.989], [4.087, 9.644, 10.184], [2.78, 1.459, 6.35], [7.382, 0.436, 14.16], [8.992, 4.563, 5.744], [7.884, 7.088, 10.604], [10.44, 6.802, 5.754], [6.237, 3.621, 10.481], [10.389, 5.257, 6.227], [4.561, 8.862, 15.308], [3.793, 6.082, 8.363], [8.808, 7.91, 15.089], [9.593, 3.612, 9.766], [5.8, 2.141, 10.914], [3.939, 5.173, 5.25], [8.042, 10.459, 7.741], [7.034, 8.044, 7.618], [0.086, 0.824, 7.677], [4.993, 6.322, 7.32], [9.786, 8.22, 6.112], [7.77, 4.099, 6.734], [8.084, 8.608, 9.888], [9.235, 4.966, 8.953], [4.965, 0.344, 9.537], [6.305, 4.276, 6.076], [5.329, 0.082, 6.357], [0.565, 3.344, 10.439], [7.97, 1.132, 6.629], [10.423, 5.112, 7.861], [2.204, 8.258, 11.428], [1.692, 0.99, 17.131], [6.111, 8.431, 15.336], [6.143, 7.435, 22.384], [2.64, 5.058, 15.194], [5.06, 3.973, 18.731], [10.163, 0.445, 18.795], [4.364, 2.448, 16.698], [10.222, 7.356, 18.795], [8.906, 2.184, 20.621], [2.186, 9.18, 22.01], [4.772, 0.432, 20.911], [10.106, 2.613, 16.704], [10.02, 3.934, 20.911], [0.666, 2.278, 18.372], [6.184, 5.678, 20.428], [1.118, 8.624, 16.662], [6.477, 0.349, 16.892], [7.451, 2.929, 17.485], [8.585, 7.43, 22.436], [3.333, 0.431, 22.434], [3.657, 5.682, 20.622], [7.974, 8.946, 17.687], [0.892, 7.433, 22.382], [2.282, 1.424, 14.743], [6.143, 3.931, 22.386], [0.936, 9.18, 20.425], [3.334, 3.931, 22.438], [2.185, 5.681, 22.01], [8.585, 0.431, 22.434], [7.438, 9.18, 22.011], [9.646, 10.329, 16.057], [2.186, 2.179, 22.01], [2.007, 3.762, 18.057], [0.934, 5.682, 20.424], [10.563, 6.044, 16.421], [0.721, 5.609, 18.338], [7.87, 5.432, 17.006], [3.656, 2.183, 20.622], [8.908, 9.181, 20.621], [8.905, 5.682, 20.62], [6.292, 5.579, 18.152], [9.799, 2.719, 14.402], [10.089, 4.005, 18.845], [4.908, 0.418, 18.841], [8.584, 3.933, 22.438], [6.184, 2.173, 20.428], [10.092, 9.169, 17.858], [0.933, 2.172, 20.426], [5.867, 2.121, 18.138], [4.184, 9.31, 16.856], [7.436, 2.18, 22.012], [5.966, 9.273, 18.23], [0.373, 1.256, 15.393], [3.493, 4.455, 16.822], [3.461, 0.757, 16.232], [1.973, 7.043, 15.784], [4.771, 3.933, 20.914], [8.512, 3.758, 15.98], [3.334, 7.431, 22.436], [6.184, 9.179, 20.428], [4.245, 10.262, 14.546], [10.022, 0.432, 20.909], [7.437, 5.681, 22.012], [3.656, 9.181, 20.621], [0.893, 3.933, 22.38], [4.772, 7.433, 20.911], [6.144, 0.432, 22.384], [0.893, 0.432, 22.382], [8.301, 2.073, 12.376], [7.737, 9.679, 15.683], [0.579, 6.98, 14.172], [10.022, 7.432, 20.909], [8.921, 5.283, 14.56], [2.521, 6.217, 17.57], [5.463, 7.38, 18.641], [2.901, 0.582, 12.452], [2.434, 5.684, 12.419], [10.083, 8.709, 12.402], [3.588, 7.708, 14.743], [6.461, 6.081, 14.136]]}, "run_times": ["melt and quench of 2 cells with the learned potential PET-MAD, 64 runs (152 atoms): 2,449 to 5,325 s each on 4 vCPUs (AMD EPYC, Intel Xeon).", "r²SCAN relaxation, 127 runs (152 atoms): 85 to 1,193 s each on 16 vCPUs (AMD EPYC, Intel Xeon).", "HSE06 single point, 4 runs (152 atoms): 328 to 542 s each on 16 vCPUs (AMD EPYC)."]}